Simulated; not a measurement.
{"formula": "CaSc3In4", "space_group": "R-3m", "property": "plasma frequency and Fermi velocity", "method": {"name": "r²SCAN", "program": "The DFT code and BoltzTraP2 26.3.1", "known_error": "In our tests on 28 metals, its plasma frequencies missed the measured ones by 13% in the median and were mostly too high, most of all in the magnets Fe and FeSn, at 1.7 and 2.6 times the measured."}, "notes": ["BoltzTraP2 interpolated the bands from 826 irreducible k-points. The sums over the Fermi surface are at 300 K, without spin–orbit coupling. The plasma frequency is Drude's, unscreened. All electrons are taken to have one mean free path λ, which isn't calculated. Correlations that make electrons heavier are left out."], "structure": {"cell": {"a": 5.112, "c": 25.058}, "sites": [["Ca", "3a", 0, 0, 0], ["Sc", "3b", 0, 0, 0.5], ["Sc", "6c", 0, 0, 0.2498], ["In", "6c", 0, 0, 0.1271], ["In", "6c", 0, 0, 0.3772]], "relaxed_in": "r²SCAN", "starting_structure": "a calculated one from the Alexandria database"}, "values": {"plasma_frequency_eV": 3.22, "rms_fermi_velocity_1e5_m_per_s": 3.62, "resistivity_times_mean_free_path_1e-16_ohm_m2": 19.7, "lowest_plasma_frequency_eV": 3.17, "highest_plasma_frequency_eV": 3.32, "resistivity_times_mean_free_path_along_best_axis_1e-16_ohm_m2": 18.7, "resistivity_times_mean_free_path_along_worst_axis_1e-16_ohm_m2": 20.3}, "ground_state": {"method": "r²SCAN", "program": "dft", "energy_above_hull_meV_per_atom": 76, "magnetic_order": "none"}, "notes_on_the_results": {"notes": ["The plasma frequency is 3.17 eV in the ab plane and 3.32 along c, with a root mean square of 3.22. On their own k-mesh, these sums have 0.72 states per eV and atom at the Fermi level.", "The resistivity times λ is 20.3 × 10⁻¹⁶ Ω m² in the ab plane and 18.7 along c, with a harmonic mean of 19.7."]}, "run_times": {"this_property": ["r²SCAN single point with band energies (8 atoms, 256 k-points, bands at 58 k-points): 14 s on 4 vCPUs (AMD EPYC).", "r²SCAN single point with band energies, 6 runs (8 atoms, 256 k-points): from 11 s (bands at 132 k-points) to 17 s (bands at 826 k-points) on 16 vCPUs (AMD EPYC), summing to 78 s.", "BoltzTraP2, band interpolation and Boltzmann transport, 4 runs (8 atoms, 6 bands): from 4 s (58 irreducible k-points) to 8 s (826 irreducible k-points) on 4 vCPUs (AMD EPYC), summing to 22 s.", "Together these used 23 vCPU-minutes."]}}